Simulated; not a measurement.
{"formula": "YCrI6", "space_group": "C2", "property": "band gap", "method": {"name": "HSE06, without phonons or spin–orbit coupling, but for the values that name the coupling", "program": "dft", "known_error": "In our tests on 44 magnetic insulators of 3d metals, HSE06 missed the measured gap, mostly an edge of absorption, by 0.7 eV on average, and was usually too wide."}, "notes": ["The least direct gap is taken within one spin.", "HSE06's band edges were sought on its k-mesh, at points where the ground state's bands lie at or near their edges, and where its own levels pointed to a narrower gap. So a place that symmetry doesn't fix is usually taken from those bands, and is only rough.", "That is with the moments along c, and is only an estimate, since a magnet's band edges may be other states in the two methods.", "Coordinates of k are in the reciprocal axes of the conventional cell.", "The remaining notes are on the crystal's structure and ground state.", "r²SCAN+U+rVV10 can choose the wrong magnetic order, or give one to a crystal that really has none."], "caution": "The crystal's structure or ground state is in some doubt; see the notes after the results.", "values": {"band_gap_eV": 1.89, "gap_type": "indirect", "valence_top_at": "zone-boundary point k = (0, 1, 0)", "conduction_bottom_at": "zone-boundary point k = (0, 1, 0.5)", "least_direct_gap_eV": 2.11, "least_direct_gap_at": "near k = (0.15, 0, −0.11)", "band_gap_with_spin_orbit_eV": 1.65, "sizes_of_the_largest_moments_within_atomic_spheres_μB": {"Cr": 3.2}}, "structure": {"cell": {"a": 7.235, "b": 12.521, "c": 7.213, "beta": 109.17}, "sites": [["Y", "2a", 0, 0, 0], ["Cr", "2a", 0, 0.3327, 0], ["I", "4c", 0.233, 0.1791, 0.246], ["I", "4c", 0.2303, 0.3317, 0.7613], ["I", "4c", 0.2322, 0.487, 0.2431]], "relaxed_in": "r²SCAN+U+rVV10 (U = 1 eV on Cr)", "starting_structure": "a calculated one from the Open Quantum Materials Database"}, "ground_state": {"method": "r²SCAN+U+rVV10", "program": "dft", "energy_above_hull_meV_per_atom": 28, "band_gap_eV": 1.2, "band_gap_with_spin_orbit_eV": 0.96, "magnetic_order": "ferromagnetic", "kind_of_order_is_decided_in_this_method": false}, "notes_on_the_results": {"notes": ["Both edges belong to the majority spin.", "The gap with spin–orbit coupling is HSE06's, less the 0.24 eV that the coupling takes from the gap in r²SCAN+U+rVV10 on this structure.", "The remaining notes are on the crystal's structure and ground state.", "The magnetic order is undecided, since the lowest states are too close to rank with confidence.", "The gap depends on the order: in r²SCAN+U+rVV10 and on the same k-points, another state, with opposed spins and no net moment, has a gap that is 0.19 eV wider."]}, "run_times": {"this_property": ["HSE06 single point with band energies (8 atoms, 3×3×3 k-mesh, bands at 7 k-points, spin-polarised): 90 s on 16 vCPUs (Intel Xeon)."]}}